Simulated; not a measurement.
{"formula": "Sc3S", "space_group": "Cmcm", "property": "orbital make-up of the electronic states", "method": {"name": "r²SCAN, with Löwdin's projections of the states", "program": "our DFT code", "known_error": "In our tests on 61 crystals, our DFT code and VASP agreed within 0.05 eV on a centre and 1 point on a share nine times in ten, but another choice of orbitals often changes a share by 10 to 60% of itself, and typically moves a centre by 0.1 eV, or by 0.3 for an early metal's d and 0.7 for a metal's p."}, "notes": ["Our DFT code projects the states on free atoms' orbitals, made orthogonal by Löwdin's method, and our own script averages over energy, so counts and shares are approximate.", "A shell's centre is the mean energy of the middle 80% of its filled states, over all its element's atoms, and its marks are the means around their 10% and 90% points. Its count includes its share of the bonds, so a formally empty shell has one too.", "Energies are from the Fermi level, and states are counted down to −17 eV. A shell may have gaps between its marks, so its centre is a mean and needn't be a level. Weight in a distant band can pull a mark far out, and the centre too.", "Densities of states are of both spins, and are converged to about 5%, except beside narrow peaks and in dips. Those at the Fermi level are averaged over about 0.1 eV, so beside a steep edge they take in its tail.", "The rest of the states lies in shells that aren't named, such as most elements' outer s, or in no orbital, as between the atoms. Most metals' empty p shells aren't projected on, so their neighbours' counts and shares take in part of that weight.", "The d shell of Sc is wide enough to take in part of the neighbours' states, so its weight in the filled states and at the Fermi level can be too high."], "caution": "The crystal's structure or ground state is in some doubt; see the notes after the results.", "structure": {"cell": {"a": 3.534, "b": 10.901, "c": 8.306}, "sites": [["Sc", "4c", 0, 0.072, 0.25], ["Sc", "8f", 0, 0.3593, 0.0495], ["S", "4c", 0, 0.7578, 0.25]], "relaxed_in": "r²SCAN", "starting_structure": "a calculated one from the Alexandria database"}, "values": {"filled_shells": {"Sc 3d": {"electrons_per_atom": 2.0, "centre_eV": -1.33, "lower_mark_eV": -5.8, "upper_mark_eV": -0.3}, "S 3p": {"electrons_per_atom": 4.7, "centre_eV": -5.53, "lower_mark_eV": -6.4, "upper_mark_eV": -4.0}}, "states_at_the_fermi_level_per_eV_per_atom": 0.69, "mean_states_per_eV_per_atom_in_ranges_from_the_fermi_level": {"−1.5 to 0 eV": 0.89, "−0.3 to 0 eV": 0.6, "0 to 0.3 eV": 0.75, "0 to 1.5 eV": 0.94}, "shares_at_the_fermi_level_percent": {"Sc 3d": 89, "S 3p": 1, "the rest": 10}, "states_at_the_fermi_level_per_eV_per_atom_of_its_element": {"Sc 3d": 0.81, "S 3p": 0.028}}, "ground_state": {"method": "r²SCAN", "program": "our DFT code", "energy_above_hull_meV_per_atom": 71, "magnetic_order": "antiferromagnetic", "kind_of_order_is_decided_in_this_method": false}, "notes_on_the_results": {"notes": ["Within 1.5 eV of the Fermi level the density of states, per eV and atom and averaged over about 0.1 eV, is highest (1.73) at −0.65 eV. It stays above half of that from −1.08 to −0.33 eV. Within 1.5 eV of the Fermi level it is lowest (0.37) at −1.45 eV.", "The remaining notes are on the crystal's structure and ground state.", "The magnetic order is undecided, since the lowest states are too close to rank with confidence. DFT often gives a metal weak moments that the real one lacks, so this one's may not be real."]}, "run_times": {"this_property": ["Our DFT code, r²SCAN single point with density of states (8 atoms, 605 k-points, 3,200-point k-mesh for the density of states, spin-polarised): 99 s on 16 vCPUs (AMD EPYC)."]}}